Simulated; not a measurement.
{"series": "Core levels of the products of the adsorption of compounds of Ru on Si₀.₅Ge₀.₅(100)-(2×1), with one H on each dimer atom", "what_changes": "the ligands", "about": "These values are gathered from the members' own records, and the series may have further members that aren't given here. A pair of members is compared in the methods that have both. The methods disagree on it if two put it in opposite orders, each by more than any stated margin, and it's otherwise too close to tell if one is within that margin. Signs are counted likewise. A percentage is null where the mean size is within the margin. Agreement between methods doesn't show that they're right.", "quantities": [{"quantity": "Ru 3d5/2 binding energy from the clean face's vacuum level, in eV", "methods_and_checks": ["Plane-wave PAW DFT in VASP 6.6.1, as the difference of total energies with and without a core hole, corrected on a surface for the hole's periodic images. Each functional takes the same structure, which r²SCAN+rVV10 in our DFT code relaxed, mostly from a learned potential's proposal. Each element's binding energies are tied to one measured line, so the functionals' agreement on their size shows little, and it's their changes between members that test them. The runs have a frozen core, and on our test molecules r²SCAN's 2p shifts of Al, Si, P and S were on average 6 to 7% larger than all-electron PySCF's, by up to 0.6 eV, and some metals' were off by as large a share or more. A small shift whose initial- and final-state parts nearly cancel can be off by a larger one. A member with unlike atoms of an element gives the sort that its note names. Unless the quantity names an element, that atom can be of another element from one member to the next, as the one that binds comes first. Outside metals each face has its own zero, its vacuum level, so a change of binding energy between faces includes that of their potentials, and spectra wouldn't show it as it stands. Members can differ in their site and coverage, and their own records have the known errors."], "members": [{"member": "RuO4", "note": "3d5/2 of Ru in O3Ru, bonded to 3 O, and to Ge of the surface; its own record has a doubt; its sort is unchecked against measurements. Its energy was slow to settle, probably as electrons drifted into a level that the hole pulls down, so every functional's value may include some or all of that transfer.", "HSE06": 288.16, "PBEsol": 287.34}, {"member": "Ru(C6H6)(chd)", "note": "3d5/2 of Ru in C12H15Ru, bonded to H and 7 C, and to Si of the surface; its sort is unchecked against measurements", "r²SCAN": 284.71, "HSE06": 284.59, "PBEsol": 284.55}]}, {"quantity": "shift of the named atom's line from the free molecule's, in eV", "methods_and_checks": ["Plane-wave PAW DFT in VASP 6.6.1, as the difference of total energies with and without a core hole, corrected on a surface for the hole's periodic images. Each functional takes the same structure, which r²SCAN+rVV10 in our DFT code relaxed, mostly from a learned potential's proposal. Each element's binding energies are tied to one measured line, so the functionals' agreement on their size shows little, and it's their changes between members that test them. The runs have a frozen core, and on our test molecules r²SCAN's 2p shifts of Al, Si, P and S were on average 6 to 7% larger than all-electron PySCF's, by up to 0.6 eV, and some metals' were off by as large a share or more. A small shift whose initial- and final-state parts nearly cancel can be off by a larger one. A member with unlike atoms of an element gives the sort that its note names. Unless the quantity names an element, that atom can be of another element from one member to the next, as the one that binds comes first. Outside metals each face has its own zero, its vacuum level, so a change of binding energy between faces includes that of their potentials, and spectra wouldn't show it as it stands. Members can differ in their site and coverage, and their own records have the known errors."], "members": [{"member": "RuO4", "note": "3d5/2 of Ru in O3Ru, bonded to 3 O, and to Ge of the surface; counted from free RuO4's Ru bonded to 4 O; its own record has a doubt; its sort is unchecked against measurements. Its energy was slow to settle, probably as electrons drifted into a level that the hole pulls down, so every functional's value may include some or all of that transfer.", "r²SCAN": -7.95, "HSE06": -8.05, "PBEsol": -7.5}, {"member": "Ru(C6H6)(chd)", "note": "3d5/2 of Ru in C12H15Ru, bonded to H and 7 C, and to Si of the surface; counted from free Ru(C6H6)(chd)'s Ru bonded to 10 C; its sort is unchecked against measurements", "r²SCAN": -0.64, "HSE06": -0.68, "PBEsol": -0.79}], "agreement": {"margin": 0.1, "all methods": {"on_each_member's_sign": {"agree": 2, "disagree": 0}, "on_each_pair's_order": {"agree": 1, "disagree": 0}}, "HSE06 against r²SCAN": {"on_each_member's_sign": {"agree": 2, "disagree": 0}, "on_each_pair's_order": {"agree": 1, "disagree": 0}, "mean_difference": -0.07, "mean_absolute_difference_as_percent_of_the_mean_size": 1.6, "mean_absolute_difference_in_changes_between_members_as_percent_of_their_mean_size": 0.8}, "PBEsol against r²SCAN": {"on_each_member's_sign": {"agree": 2, "disagree": 0}, "on_each_pair's_order": {"agree": 1, "disagree": 0}, "mean_difference": 0.15, "mean_absolute_difference_as_percent_of_the_mean_size": 7.0, "mean_absolute_difference_in_changes_between_members_as_percent_of_their_mean_size": 8.2}}}, {"quantity": "shift from the substrate's own line, of a surface atom that the species has changed, in eV", "methods_and_checks": ["Plane-wave PAW DFT in VASP 6.6.1, as the difference of total energies with and without a core hole, corrected on a surface for the hole's periodic images. Each functional takes the same structure, which r²SCAN+rVV10 in our DFT code relaxed, mostly from a learned potential's proposal. Each element's binding energies are tied to one measured line, so the functionals' agreement on their size shows little, and it's their changes between members that test them. The runs have a frozen core, and on our test molecules r²SCAN's 2p shifts of Al, Si, P and S were on average 6 to 7% larger than all-electron PySCF's, by up to 0.6 eV, and some metals' were off by as large a share or more. A small shift whose initial- and final-state parts nearly cancel can be off by a larger one. A member with unlike atoms of an element gives the sort that its note names. Unless the quantity names an element, that atom can be of another element from one member to the next, as the one that binds comes first. Outside metals each face has its own zero, its vacuum level, so a change of binding energy between faces includes that of their potentials, and spectra wouldn't show it as it stands. Members can differ in their site and coverage, and their own records have the known errors."], "members": [{"member": "RuO4", "note": "2p3/2 of surface Si bonded to H and Ge, and to 2 O of the species; its sort is unchecked against measurements", "r²SCAN": 1.61, "HSE06": 1.56, "PBEsol": 1.39}, {"member": "Ru(C6H6)(chd)", "note": "2p3/2 of surface Si bonded to Si and 2 Ge, and to Ru of the species; its sort is unchecked against measurements", "r²SCAN": 0.15, "HSE06": 0.19, "PBEsol": 0.14}], "agreement": {"margin": 0.1, "all methods": {"on_each_member's_sign": {"agree": 2, "disagree": 0}, "on_each_pair's_order": {"agree": 1, "disagree": 0}}, "HSE06 against r²SCAN": {"on_each_member's_sign": {"agree": 2, "disagree": 0}, "on_each_pair's_order": {"agree": 1, "disagree": 0}, "mean_difference": -0.005, "mean_absolute_difference_as_percent_of_the_mean_size": 5.1, "mean_absolute_difference_in_changes_between_members_as_percent_of_their_mean_size": 6.2}, "PBEsol against r²SCAN": {"on_each_member's_sign": {"agree": 2, "disagree": 0}, "on_each_pair's_order": {"agree": 1, "disagree": 0}, "mean_difference": -0.115, "mean_absolute_difference_as_percent_of_the_mean_size": 13.1, "mean_absolute_difference_in_changes_between_members_as_percent_of_their_mean_size": 14.4}}}]}